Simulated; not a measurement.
{"material": "amorphous Si₅₈La₂₅Al₁₇ oxynitride with 45% N", "nominal_atomic_percent": {"Al": 6.91, "La": 10.16, "N": 26.72, "O": 32.65, "Si": 23.57}, "how_its_cells_were_made": "The learned potential PET-MAD-S 1.6 cooled 6 melts of about 100 atoms (starting temperature 3800 to 4200 K) at 84 to 93 K/ps, with its pressure corrected to DFT's, to 45% of their starting temperature, and then to 300 K in a few ps. VASP, in r²SCAN+rVV10 without spin, then relaxed each glass's atoms and volume at 0 K. Springs kept the hot anions from pairing. So fast a quench leaves more disorder than a real glass has, and the composition may really crystallise or unmix.", "cell": "Number 5 of 6. One cell's values scatter about the glass's.", "atoms_in_the_cell": {"Al": 7, "La": 10, "N": 27, "O": 33, "Si": 24}, "structure": {"method": "A learned potential's quench, last relaxed in r²SCAN+rVV10 by our DFT code.", "cubic_cell_side_angstrom": 10.983, "positions_angstrom": {"Al": [[9.68, 10.39, 0.63], [1.03, 1.34, 10.65], [0.39, 1.07, 2.24], [7.88, 5.63, 4.82], [3.86, 0.11, 0.03], [5.68, 9.13, 6.97], [1.41, 2.11, 5.07]], "La": [[6.34, 5.22, 1.67], [3.73, 1.32, 7.28], [3.39, 2.17, 2.65], [7.52, 2.09, 2.76], [7.79, 2.53, 6.98], [2.65, 8.63, 8.19], [10.21, 4.82, 1.98], [2.89, 6.39, 0.42], [10.92, 4.67, 9.27], [8.96, 8.72, 7.57]], "N": [[6.87, 9.28, 5.45], [10.65, 9.62, 4.47], [3.19, 2.53, 5.13], [7.3, 2.15, 0.42], [9.7, 0.41, 2.26], [9.6, 6.97, 9.45], [10.88, 9.0, 0.16], [10.86, 6.85, 3.24], [7.92, 7.2, 0.89], [7.83, 10.2, 0.51], [4.11, 0.19, 1.81], [4.27, 5.15, 5.16], [4.47, 7.77, 6.31], [6.63, 6.94, 3.69], [1.16, 0.71, 6.24], [1.39, 0.8, 3.7], [8.47, 4.77, 10.94], [5.35, 3.17, 6.72], [2.47, 7.1, 4.57], [8.55, 8.96, 3.1], [4.29, 6.35, 2.52], [4.38, 8.95, 3.79], [6.85, 3.59, 8.87], [8.88, 7.33, 5.14], [5.86, 8.84, 1.86], [9.68, 0.64, 7.64], [4.87, 5.59, 8.01]], "O": [[1.31, 7.22, 9.54], [10.89, 3.69, 7.26], [0.42, 5.62, 5.6], [6.96, 9.0, 8.11], [6.34, 0.87, 6.11], [4.32, 7.73, 9.57], [2.29, 8.4, 1.36], [0.5, 9.69, 7.93], [9.22, 2.75, 9.39], [8.93, 4.41, 5.71], [6.68, 5.85, 6.11], [1.2, 0.06, 1.0], [5.1, 5.63, 10.72], [8.4, 0.43, 4.55], [2.31, 9.54, 5.45], [0.2, 6.14, 0.46], [4.35, 10.2, 7.43], [1.16, 1.23, 8.86], [10.2, 0.66, 10.45], [1.98, 5.05, 3.36], [0.07, 3.21, 4.63], [0.55, 2.48, 1.13], [5.49, 3.1, 3.8], [2.87, 1.67, 10.75], [5.41, 0.29, 10.29], [2.06, 4.19, 10.18], [6.11, 0.12, 3.53], [4.21, 3.12, 9.12], [2.63, 9.98, 10.3], [7.73, 0.66, 9.26], [8.14, 4.5, 3.23], [6.99, 6.66, 9.34], [3.99, 3.69, 0.93]], "Si": [[7.48, 8.75, 1.37], [3.41, 5.83, 3.86], [5.09, 6.13, 6.36], [6.86, 10.87, 4.99], [1.13, 10.57, 4.91], [7.55, 8.15, 4.41], [5.0, 10.11, 2.68], [5.37, 6.52, 9.39], [3.34, 3.26, 10.5], [7.82, 3.36, 10.22], [1.08, 6.25, 4.23], [8.23, 6.46, 10.38], [4.61, 3.47, 5.21], [0.37, 0.32, 7.69], [6.95, 0.52, 10.7], [10.55, 4.24, 5.8], [10.9, 7.45, 10.43], [3.42, 8.4, 5.05], [9.29, 1.1, 9.17], [9.96, 8.02, 3.99], [5.25, 7.67, 3.0], [9.38, 10.45, 3.59], [1.53, 9.49, 0.5], [5.36, 3.96, 8.22]]}}, "density": {"method": "The volume that VASP's r²SCAN+rVV10 gave after the learned potential's quench.", "known_error": "It was 4% from the measured density (root mean square) in 45 oxide glasses and dense films.", "g_per_cm3": 3.96}, "thermal_conductivity": {"method": "Calculated by the harmonic theory of Allen and Feldman, in r²SCAN+rVV10 without spin, by our plane-wave PAW DFT code. That relaxed the cell's atoms again at its volume, to 0.003 eV/Å, and found its force constants by perturbation theory, at 500 eV and Γ. They were interpolated to 4×4×4 wavevectors, with the long-ranged forces of the Born charges. A mode's diffusivity sums its couplings to the others by the heat flux, and we gave that sum's delta function a Gaussian's standard deviation of 1.4 meV, which is four spacings of the lower half of the modes. The modes have Bose–Einstein statistics, and the structure is frozen at every temperature. Anharmonicity, the long free paths of sound waves, any electrons' heat and a film's interfaces are left out.", "known_error": "It usually reads low, and it failed its check on films. For about 55 bulk oxide glasses at room temperature, it gave a median 0.8 of the measured value, and 0.65 to 1.1 for eight in ten. About a quarter of those were measured as diffusivities, which we multiplied by our own heat capacities. For 19 oxide and nitride films the median was 0.8 too, but that range was 0.5 to 1.6, and it predicted the changes between one laboratory's films no better than assuming none. In–Zn and In–Ga–Zn oxides read 0.45 to 0.75, and no oxide of Hf or Zr could be checked. Other temperatures are nearly unchecked, and the cold values can be much lower still, as Si₃N₄'s was at 100 K.", "at_300_k_w_per_m_k": 0.803, "along_x_y_and_z_at_300_k_w_per_m_k": [0.962, 0.791, 0.656], "by_temperature_w_per_m_k": {"100 K": 0.351, "150 K": 0.518, "200 K": 0.643, "250 K": 0.735, "300 K": 0.803, "400 K": 0.894, "500 K": 0.949, "600 K": 0.984}}, "dielectric_response": {"method": "Perturbation theory in r²SCAN+rVV10 by our DFT code, on a shifted 2×2×2 mesh, with the ions' part from the harmonic modes at Γ. One soft mode can dominate that part in a cell.", "known_error": "These weren't themselves checked against measurements. In 356 oxide cells both constants were a median 2% above those of a method in VASP, whose static constant erred by about 25% against measured oxides. That one was 1.6 to 1.8 times too high for five of nine films with much La or Zr, and only 0.4 to 0.6 of the four highest measured constants, those of Nb₂O₅, SrTa₂O₆, LaLuO₃ and a bismuth borate.", "electronic_dielectric_constant": 3.67, "static_dielectric_constant": 12.4, "mean_born_charges_e": {"Al": 2.78, "La": 3.97, "N": -2.41, "O": -2.1, "Si": 3.14}}, "run_times": ["r²SCAN+rVV10 relaxation, perturbation theory with a field and Allen–Feldman sums in our DFT code (101 atoms): 427 s on 16 vCPUs (AMD EPYC)."]}